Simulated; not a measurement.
{"material": "A free film of cubic (fluorite, Fm-3m) CeO2 with (111) faces, 5 layers of cations thick, at its crystal's own lattice, bare", "series": ["A free film of cubic (fluorite, Fm-3m) CeO2 with (111) faces, at its crystal's own lattice, bare. What changes is the thickness.", "A free film of cubic (fluorite, Fm-3m) CeO2 with (111) faces, 5 layers of cations thick, bare. What changes is the strain.", "A free film of cubic (fluorite, Fm-3m) CeO2 with (111) faces, 5 layers of cations thick, at its crystal's own lattice, with both faces ended alike. What changes is the ending.", "A free film of CeO2, about 1.5 nm thick, at its crystal's own lattice, bare. What changes is the phase and its face."], "method": "Plane-wave PAW DFT in VASP 6.6.1, with static nuclei and a 600 eV cutoff, on a neutral periodic film of Ce20O40 with 14 Å of vacuum and a dipole correction. It was cut from the crystal's r²SCAN+rVV10 structure (indexed on a cell of 5.427, 5.427 and 5.427 Å at 90.0°, 90.0° and 90.0°), with a face of 7.675 × 7.675 Å at 60.0°. Energies are on a 1×2 k-mesh that is shifted off Γ. Levels are on a 2×2 one with Γ, which can miss a band's edge, and so are HSE06's energies, as differences from r²SCAN+rVV10's. One-shot HSE06 is HSE06's energy and levels on r²SCAN+rVV10's orbitals, without self-consistency. There is no vibrational energy, substrate or electrode. The learned potential PET-MAD, with an electrostatic term of ours, relaxed 242 arrangements of a face on 1 cut between the layers of cations, with the inside held, and then 10 whole films. It also relaxed 5 starts made from the forms that like films take at another thickness or strain, in a smaller cell or in a like compound. With steps from PET-MAD, r²SCAN+rVV10 relaxed 1 structure. No larger cell was searched, and no other phase unless this film or a like one fell into it. Every atom was free, with no symmetry. The other functionals' values are single points on that structure and on its crystal's. By our own marks, a film keeps its phase if at most a twentieth of its middle layers' bonds break, as few are new, and as vectors they lie within 0.35 Å of the crystal's on average. A bond that moves by over 1.2 Å counts as broken.", "known_errors": ["r²SCAN+rVV10's bare surface energies, as means over Wulff shapes, against 17 measured on oxides, nearly all by calorimetry on powders: 28% off on average (our mark is 25%), and 7 are too large in size; the changes between them are 79% off (mark 50%), and 37 of 49 go the right way. This missed our marks. The measurements disagree too: monoclinic ZrO2 has 3.45 J/m² by its heat of solution (Radha et al., 2009), and 1.93 by that of adsorbing water (Drazin and Castro, 2015).", "r²SCAN+rVV10's shifts of the outer atoms, against 18 from diffraction on TiO2, Al2O3, MgO and ZnO: 64% off on average (our mark is 40%), and 12 are too large in size; 16 of 18 have the right sign. This missed our marks.", "The crystals' ionisation energies in HSE06, one-shot or self-consistent, against 9 from photoemission on oxides and GaN: 7% off on average (our mark is 10%), and 3 are too large in size; the changes between them are 71% off (mark 50%), and 24 of 27 go the right way. This missed our marks.", "A search with twice the effort, from another seed, found a lower form, by over 0.02 J/m², in 0 of 40 bare films that keep their phase. The largest gain was 0.00 J/m², or 0% of their mean surface energy.", "The records give the forms so found, but a film with no such start may have missed as much.", "In PBEsol, Quantum ESPRESSO's energies for each area differ from VASP's by 1.1% on average, in 82 of our bare films.", "On average over the 20 of our bare CeO2 films that had both, one-shot HSE06 differs from self-consistent HSE06 by 1.1% in the energy for each area, -0.05 eV (-0.7%) in the ionisation energy and +1.02 eV (+32.1%) in the gap."], "thickness_at_the_crystal's_density_nm": 1.57, "r²SCAN+rVV10_phase": "Of the 64 bonds that its middle has as cut, it has broken 0, and it has made 0 new. As vectors they lie 0.00 Å from the crystal's. The coordination there is 8.0. So it keeps its phase.", "energies": {"about": "The film's energy over that of its crystal, for the area of its two faces, so it's their mean.", "surface_energy_J_per_m2": {"r²SCAN+rVV10": 1.055, "r²SCAN": 0.843, "PBEsol": 0.827, "LDA": 1.019, "one-shot HSE06": 0.803, "spread_as_percent_of_the_main_value": 24}, "the_compound's_usual_phase": "cubic (fluorite, Fm-3m)", "the_film's_energy_over_that_phase's_crystal_meV_per_cation": {"r²SCAN+rVV10": 335.9, "r²SCAN": 268.3, "PBEsol": 263.2, "LDA": 324.5, "one-shot HSE06": 255.6}}, "r²SCAN+rVV10_stress": {"about": "The film's stress beyond its crystal's, as the mean of its two faces. It's positive where a face would shrink, and x is along the cell's first axis.", "surface_stress_N_per_m": {"xx": 3.58, "yy": 3.57, "xy": 0.0}}, "levels_eV": {"the_top's_vacuum_over_the_bottom's": {"r²SCAN+rVV10": 0.01, "r²SCAN": 0.01, "PBEsol": 0.0, "LDA": 0.0}, "about_the_edges": "Against the vacuum beside each face. The film's own edges are its last filled and first empty levels, wherever in the film they lie. The crystal's edges are those of the bulk, placed by the mean potential at the middle layers' cations, so they leave out surface states and confinement.", "the_film's_own_edges": {"r²SCAN+rVV10": {"top": {"ionisation_energy": 6.61, "electron_affinity": 4.47}, "bottom": {"ionisation_energy": 6.6, "electron_affinity": 4.47}, "gap": 2.14}, "one-shot HSE06": {"top": {"ionisation_energy": 7.16, "electron_affinity": 2.74}, "bottom": {"ionisation_energy": 7.15, "electron_affinity": 2.74}, "gap": 4.41}}, "the_crystal's_edges": {"r²SCAN+rVV10": {"top": {"ionisation_energy": 6.67, "electron_affinity": 4.5}, "bottom": {"ionisation_energy": 6.67, "electron_affinity": 4.49}, "gap": 2.18}, "one-shot HSE06": {"top": {"ionisation_energy": 7.22, "electron_affinity": 2.77}, "bottom": {"ionisation_energy": 7.21, "electron_affinity": 2.77}, "gap": 4.44}}}, "r²SCAN+rVV10_structure": {"about": "Coordinations are Hoppe's effective ones, with their weighted bond lengths. An anion's charge is Bader's, with its hydrogens'. A face's anions are those down to 1.2 Å under its outer layer of cations.", "space_group_within_0.05_A": "P-3m1", "its_cut_leaves_two_like_faces": true, "the_crystal": {"coordination": 8.0, "bond_A": 2.35, "bader_charge_e": 2.39, "anions": ["8 O on 4 cations at 2.35 Å, -1.19 e"]}, "layers_of_cations_from_the_top": {"coordination": [7.0, 8.0, 8.0, 8.0, 7.0], "bond_A": [2.342, 2.348, 2.35, 2.348, 2.342]}, "spacings_between_them_A": [3.111, 3.135, 3.135, 3.111], "their_changes_from_the_crystal's_percent": [-0.7, 0.0, 0.1, -0.7], "each_face's_anions_and_any_foreign_ones_inside": {"top": ["4 O on 3 cations at 2.34 Å", "4 O on 4 cations at 2.34 Å"], "bottom": ["4 O on 3 cations at 2.34 Å", "4 O on 4 cations at 2.34 Å"]}, "cell_A": [[7.675, 0.0, 0.0], [3.837, 6.646, 0.0], [0.0, 0.0, 28.0]], "fractional_positions": {"O": "0.0001 0.5001 0.7502; 0.5001 0.5000 0.7502; 0.0001 0.0000 0.7502; 0.5001 0.0000 0.7502; 0.6667 0.6667 0.6948; 0.1667 0.1668 0.6948; 0.1667 0.6667 0.6948; 0.6668 0.1667 0.6948; 0.8334 0.8335 0.6404; 0.3334 0.3335 0.6404; 0.8334 0.3335 0.6404; 0.3334 0.8335 0.6404; 0.0000 0.0002 0.5840; 0.0000 0.5002 0.5840; 0.5000 0.5002 0.5840; 0.5000 0.0002 0.5840; 0.1667 0.1669 0.5279; 0.6667 0.6669 0.5279; 0.6667 0.1670 0.5279; 0.1667 0.6669 0.5279; 0.3333 0.3337 0.4721; 0.8333 0.8337 0.4721; 0.3333 0.8337 0.4721; 0.8333 0.3337 0.4721; 0.5000 0.5004 0.4160; 0.0000 0.0004 0.4160; 0.0000 0.5004 0.4160; 0.5000 0.0004 0.4160; 0.6666 0.1671 0.3596; 0.6666 0.6671 0.3596; 0.1666 0.1671 0.3596; 0.1666 0.6671 0.3596; 0.8333 0.8338 0.3052; 0.3333 0.3337 0.3052; 0.3333 0.8338 0.3052; 0.8333 0.3338 0.3052; 0.0000 0.5004 0.2498; 0.4999 0.5004 0.2498; 0.9999 0.0004 0.2498; 0.4999 0.0004 0.2498", "Ce": "0.3335 0.8334 0.7231; 0.3335 0.3333 0.7231; 0.8335 0.3333 0.7231; 0.8335 0.8333 0.7231; 0.6667 0.6669 0.6120; 0.1667 0.6669 0.6120; 0.1667 0.1669 0.6120; 0.6667 0.1669 0.6120; 0.0000 0.0003 0.5000; 0.0000 0.5003 0.5000; 0.5000 0.0003 0.5000; 0.5000 0.5003 0.5000; 0.3333 0.3337 0.3880; 0.3333 0.8337 0.3880; 0.8333 0.3337 0.3880; 0.8333 0.8337 0.3880; 0.6666 0.1671 0.2769; 0.1665 0.6671 0.2769; 0.1666 0.1671 0.2769; 0.6665 0.6671 0.2769"}}, "run_times": ["a crystal's r²SCAN+rVV10 relaxation in VASP, with steps from PET-MAD (12 atoms): 352 s on 16 vCPUs (AMD EPYC).", "a search of the faces with the learned potential PET-MAD, 2 runs (60 atoms): 250 to 457 s each on 16 vCPUs (Intel Xeon).", "a film's r²SCAN+rVV10 relaxation in VASP, with steps from PET-MAD (60 atoms): 969 s on 16 vCPUs (AMD EPYC).", "relaxations with the learned potential PET-MAD, 2 runs (60 atoms): 48 to 51 s each on 8 vCPUs (AMD EPYC, Intel Xeon).", "a film's single points in VASP, in r²SCAN+rVV10, r²SCAN, PBEsol and the LDA, with Bader's charges by critic2 (60 atoms): 1,842 s on 16 vCPUs (Intel Xeon).", "a film's one-shot HSE06 single point in VASP, after one in r²SCAN+rVV10 (60 atoms): 2,303 s on 16 vCPUs (Intel Xeon).", "a crystal's single points in VASP, in r²SCAN+rVV10, r²SCAN, PBEsol and the LDA, with Bader's charges by critic2 (12 atoms): 293 s on 8 vCPUs (AMD EPYC).", "a crystal's one-shot HSE06 single point in VASP, after one in r²SCAN+rVV10, 2 runs (12 atoms): 158 to 284 s each on 8 vCPUs (AMD EPYC).", "a crystal's single points in VASP, in r²SCAN+rVV10, r²SCAN, PBEsol and the LDA, with Bader's charges by critic2 (12 atoms): 230 s on 16 vCPUs (AMD EPYC)."]}